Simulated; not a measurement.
{"formula": "NbAuIn2", "space_group": "P4/mmm", "property": "orbital make-up of the electronic states", "method": {"name": "r²SCAN, with Löwdin's projections of the states", "program": "our DFT code", "known_error": "In our tests on 61 crystals, our DFT code and VASP agreed within 0.05 eV on a centre and 1 point on a share nine times in ten, but another choice of orbitals often changes a share by 10 to 60% of itself, and typically moves a centre by 0.1 eV, or by 0.3 for an early metal's d and 0.7 for a metal's p."}, "notes": ["Our DFT code projects the states on free atoms' orbitals, made orthogonal by Löwdin's method, and our own script averages over energy, so counts and shares are approximate.", "A shell's centre is the mean energy of the middle 80% of its filled states, over all its element's atoms, and its marks are the means around their 10% and 90% points. Its count includes its share of the bonds, so a formally empty shell has one too.", "Energies are from the Fermi level, and states are counted down to −12 eV, or −17 for Nb 4d, In 5s and In 5p. A shell may have gaps between its marks, so its centre is a mean and needn't be a level. Weight in a distant band can pull a mark far out, and the centre too.", "Densities of states are of both spins, and are converged to about 5%, except beside narrow peaks and in dips. Those at the Fermi level are averaged over about 0.1 eV, so beside a steep edge they take in its tail.", "The rest of the states lies in shells that aren't named, such as most elements' outer s, or in no orbital, as between the atoms. Most metals' empty p shells aren't projected on, so their neighbours' counts and shares take in part of that weight.", "These states are calculated without spin–orbit coupling, which would split Au 5d and In 5p."], "structure": {"cell": {"a": 4.367, "c": 4.046}, "sites": [["Nb", "1a", 0, 0, 0], ["Au", "1c", 0.5, 0.5, 0], ["In", "2e", 0, 0.5, 0.5]], "relaxed_in": "r²SCAN", "starting_structure": "a calculated one from the Alexandria database"}, "values": {"filled_shells": {"Nb 4d": {"electrons_per_atom": 4.6, "centre_eV": -2.11, "lower_mark_eV": -5.9, "upper_mark_eV": -0.5}, "Au 5d": {"electrons_per_atom": 9.6, "centre_eV": -5.22, "lower_mark_eV": -6.2, "upper_mark_eV": -3.4}, "In 5s": {"electrons_per_atom": 1.0, "centre_eV": -6.62, "lower_mark_eV": -9.5, "upper_mark_eV": -2.7}, "In 5p": {"electrons_per_atom": 2.1, "centre_eV": -4.1, "lower_mark_eV": -8.1, "upper_mark_eV": -1.3}}, "states_at_the_fermi_level_per_eV_per_atom": 0.25, "mean_states_per_eV_per_atom_in_ranges_from_the_fermi_level": {"−1.5 to 0 eV": 0.45, "−0.3 to 0 eV": 0.3, "0 to 0.3 eV": 0.3, "0 to 1.5 eV": 0.64}, "shares_at_the_fermi_level_percent": {"Nb 4d": 69, "In 5p": 17, "Au 5d": 5, "In 5s": 3, "the rest": 6}, "states_at_the_fermi_level_per_eV_per_atom_of_its_element": {"Nb 4d": 0.7, "Au 5d": 0.048, "In 5s": 0.016, "In 5p": 0.087}}, "ground_state": {"method": "r²SCAN", "program": "our DFT code", "energy_above_hull_meV_per_atom": 108, "magnetic_order": "none"}, "notes_on_the_results": {"notes": ["Within 1.5 eV of the Fermi level the density of states, per eV and atom and averaged over about 0.1 eV, is highest (0.80) at +0.95 eV. Within 1.5 eV of the Fermi level it is lowest (0.24) at +0.05 eV."]}, "run_times": {"this_property": ["Our DFT code, r²SCAN single point with density of states (4 atoms, 576 k-points, 3,600-point k-mesh for the density of states): 46 s on 4 vCPUs (Intel Xeon)."]}}